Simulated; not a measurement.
{"formula": "RbCuScSe3", "space_group": "P2_1/m", "property": "Bader charges", "method": {"name": "r²SCAN+rVV10, with Bader's analysis of the density", "program": "our DFT code", "known_error": "In our tests on over 100 crystals, our DFT code's and VASP's mean charges of an element differed by 0.01 e in the median, and by about 0.3 e at most, in perchlorates, where our DFT code's match a calculation with all the electrons."}, "notes": ["Sites are numbered by element in the order of the structure's list, and are given only where an element's atoms differ by 0.05 e or more.", "A Bader charge is not an oxidation state: in a salt it's usually smaller, and in an alloy it also counts how the atoms share the space.", "Our own script averages the atoms' charges, and gives any maximum of the density on a bond between two like atoms of a non-metal or metalloid to those atoms.", "Electrons between the atoms, as in an electride, count as an atom's unless the density has a maximum there."], "structure": {"cell": {"a": 9.147, "b": 3.845, "c": 9.649, "beta": 113.74}, "sites": [["Rb", "2e", 0.2177, 0.25, 0.2451], ["Cu", "2e", 0.0804, 0.25, 0.599], ["Sc", "2e", 0.675, 0.25, 0.1423], ["Se", "2e", 0.1206, 0.25, 0.8602], ["Se", "2e", 0.5252, 0.25, 0.8402], ["Se", "2e", 0.7924, 0.25, 0.4569]], "relaxed_in": "r²SCAN+rVV10", "starting_structure": "a calculated one from the Alexandria database"}, "values": {"mean_charges_e": {"Rb": 0.81, "Cu": 0.42, "Sc": 1.78, "Se": -1.0}, "charges_of_unlike_sites_e": {"Se1": -1.08, "Se2": -1.17, "Se3": -0.76}, "mean_basin_volumes_Å3": {"Rb": 27.3, "Cu": 13.2, "Sc": 10.6, "Se": 33.6}}, "ground_state": {"method": "r²SCAN+rVV10", "program": "our DFT code", "energy_above_hull_meV_per_atom": 20, "magnetic_order": "none"}, "notes_on_the_results": {"notes": ["The basins leave out 2% of the cell, where the density is under 0.001 electrons per bohr³."]}, "run_times": {"this_property": ["Our DFT code, r²SCAN+rVV10 single point with Bader charges (12 atoms, 280 k-points): 16 s on 16 vCPUs (AMD EPYC)."]}}